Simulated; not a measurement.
{"formula": "CsK2Cu3P2", "space_group": "R-3m", "property": "refractive index and optical absorption", "method": {"name": "r²SCAN+rVV10 by independent particles, moved to HSE06's gap, without excitons, local fields, phonons or spin–orbit coupling", "program": "dft", "known_error": "In our tests on 54 crystals with direct gaps over 1.2 eV, it missed the refractive index measured below the gap by 3% on average, while Abbe numbers were about a quarter too high, and absorption near the edge was often only half the measured."}, "notes": ["The onsets share the error of HSE06's gap. In our tests on 80 compounds of Cu or Ag, HSE06 missed the measured gap by 0.35 eV on average, and was usually too narrow.", "Coordinates of k are in the reciprocal axes of the conventional cell.", "The remaining notes are on the crystal's structure and ground state.", "The gap in r²SCAN+rVV10 is typically 20 to 30% too narrow, by our tests."], "caution": "Some of these results are doubtful; see the notes after them.", "values": {"refractive_index_at_long_wavelengths": 2.59, "electronic_permittivity": 6.72, "refractive_index_at_589_nm": 3.15, "refractive_index_at_589_nm_by_polarisation": {"across c": 3.32, "along c": 2.79}, "birefringence_at_long_wavelengths": 0.17, "birefringence_at_589_nm": 0.528, "abbe_number": null, "onset_of_direct_absorption_at_1_per_μm_eV": 2.01, "onset_above_band_gap_eV": 0.07, "onset_of_direct_absorption_at_10_per_μm_eV": 2.51, "direct_absorption_at_589_nm_per_μm": 2.3, "efficiency_of_an_ideal_solar_cell_0.5_μm_thick_by_direct_absorption_percent": 21.4}, "structure": {"cell": {"a": 5.712, "c": 20.315}, "sites": [["Cs", "3a", 0, 0, 0], ["K", "6c", 0, 0, 0.4096], ["Cu", "9d", 0.5, 0, 0.5], ["P", "6c", 0, 0, 0.2407]], "relaxed_in": "r²SCAN+rVV10", "starting_structure": "a calculated one, made by putting other elements into a structure from the Materials Project or the Crystallography Open Database and relaxing it with the learned potential PET-OMat"}, "ground_state": {"method": "r²SCAN+rVV10", "program": "dft", "energy_above_hull_meV_per_atom": 0, "magnetic_order": "none"}, "notes_on_the_results": {"notes": ["Every transition is moved up by 0.74 eV, which makes the least direct gap 1.98 eV, as in HSE06. The band gap in HSE06 is 1.94 eV, and without phonons nothing is absorbed between the two.", "The transition across r²SCAN+rVV10's least direct gap, at the zone-boundary point k = (0, 0, 1.5), is allowed: its Kane energy 2|p|²/m is 1.84 eV, as a mean over polarisations (2.8 across c and 0.00 along c). That is summed over the 2 transitions within about 0.03 eV of the lowest.", "Some polarisation reaches 1 per μm at 2.00 eV, and at 2.21 eV all of them do, a spread of 0.22 eV. By axis, it is first reached at 2.00 eV across c and 2.21 eV along c.", "Up to 9 eV, the mean ε₂, smoothed by 0.1 eV, has peaks of 6.9 at 2.7 eV, 8.0 at 3.6 eV, 7.0 at 5.0 eV and 5.0 at 6.7 eV.", "Light of 589 nm lies above the direct gap, so the index there is the real part of a complex one, which we haven't tested and which can change fast with the wavelength. The mean index rises by 0.8731 from 656 to 486 nm, for an Abbe number of 2.5, which doesn't count, since the crystal absorbs at or near those wavelengths.", "Sunlight (AM1.5G) offers 16.0 mA/cm² above the band gap of 1.94 eV, of which a film 500 nm thick on a mirror, with no reflection at its front, absorbs 14.2. With only the radiative loss of a perfect absorber with that gap, a film's efficiency would be 21.4%."]}, "run_times": {"this_property": ["HSE06 single point with band energies (8 atoms, 108 k-points, bands at 1 k-point): 11 s on 16 vCPUs (Intel Xeon).", "r²SCAN+rVV10 single point with independent-particle optics (8 atoms, 108 k-points, 83 bands, k·p interpolation between the k-points): 30 s on 4 vCPUs (Intel Xeon).", "r²SCAN+rVV10 single point with independent-particle optics (8 atoms, 108 k-points, 1 k-point for the optics, 13 empty bands): 18 s on 4 vCPUs (Intel Xeon).", "Together these used 6.1 vCPU-minutes."]}}